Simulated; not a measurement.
{"formula": "Rb4AuBr7", "space_group": "C2/m", "property": "optical response and colour of a metal", "method": {"name": "r²SCAN+rVV10", "program": "dft", "known_error": "In our tests on 21 metals, its reflectance near 633 nm missed the measured one by 4 percentage points in the median, but by 19 to 28 in copper, TiN and AuAl₂, and in an earlier test by 38 in VN."}, "notes": ["The spectrum is that of independent particles, without local fields or spin–orbit coupling. The free electrons' damping isn't calculated, but taken as 0.1 eV. The transitions between bands are smeared by 0.1 eV, and their lifetimes, which would smooth peaks and dips, are left out.", "A reflectance is a flat surface's at normal incidence, and the colour is that of its mirror reflection in daylight. They and ε are means over polarisations. The film is free-standing and has that mean ε, and the sunlight is AM1.5G. The sphere is far smaller than the wavelength, and a value for a range is a mean over photon energy. The dip is the lowest clear local minimum from 390 to 750 nm, and its place is only rough.", "The lowest plasmon is taken as the first energy at which ε₁ rises through zero with an ε₂ under 2, or under 5 if that zero is sharp. The strongest peak of energy loss can lie far higher."], "caution": "Some of these results are doubtful; see the notes after them.", "values": {"unscreened_plasma_energy_of_free_electrons_eV": 1.98, "least_unscreened_plasma_energy_over_polarisations_eV": 0.01, "polarisation_of_plasmon_and_onset": "in the direction in which the crystal conducts best", "lowest_plasmon_eV": 2.58, "interband_onset_eV": null, "width_of_clear_window_above_plasmon_eV": 0.76, "reflectance_percent": {"450 nm": 7, "550 nm": 22, "633 nm": 31, "650 nm": 32}, "permittivity_at_633_nm": {"ε1": 1.5, "ε2": 0.52}, "dip_in_reflectance": {"wavelength_nm": 420, "reflectance_percent": 7}, "interband_ε2": {"0.5 eV": 0.3, "0.75 eV": 0.05, "1 eV": 0.02, "1.25 eV": 0.03, "1.5 eV": 0.27, "2 eV": 0.5, "3 eV": 0.26, "5 eV": 0.32}, "colour_CIELAB": {"L*": 54, "a*": 3, "b*": 33, "C*": 34}, "sunlight_absorbed_by_an_opaque_piece_percent": 71, "daylight_through_a_10_nm_film_percent": 93, "width_of_hyperbolic_range_eV": 2.04, "absorption_of_a_small_sphere_in_water_um2_per_um3": {"400 to 700 nm": 13, "700 to 1350 nm": 14}, "mean_interband_ε2_from_800_to_2500_nm": 0.09}, "structure": {"cell": {"a": 16.941, "b": 5.493, "c": 11.055, "beta": 119.06}, "sites": [["Rb", "4i", 0.2802, 0, 0.7019], ["Rb", "4i", 0.4472, 0, 0.2617], ["Au", "2a", 0, 0, 0], ["Br", "2b", 0, 0.5, 0], ["Br", "4i", 0.0702, 0, 0.2523], ["Br", "4i", 0.2387, 0, 0.9892], ["Br", "4i", 0.3472, 0, 0.4527]], "relaxed_in": "r²SCAN+rVV10", "starting_structure": "a calculated one from the Alexandria database"}, "ground_state": {"method": "r²SCAN+rVV10", "program": "dft", "energy_above_hull_meV_per_atom": 69, "magnetic_order": "none"}, "notes_on_the_results": {"notes": ["The free electrons' plasma energy is 1.98 eV (3.4 along b, 0.0 along a and 0.0 perpendicular to the ab plane). The plasmon is given for light polarised in the direction in which the crystal conducts best. With the transitions between bands, the lowest plasmon lies at 2.58 eV, where that polarisation's ε₁ rises through zero and ε₂, with the free electrons' part, is 0.61.", "Up to 8 eV, the mean ε₂ of the transitions between bands has local peaks of 0.77 at 2.2 eV, 1.1 at 4.0 eV and 3.4 at 6.6 eV. For light polarised in the direction in which the crystal conducts best, the ε₂ of the transitions between bands is already over 1 at 0.3 eV, the lowest energy that is looked at, so no onset is given. But it falls under 1 higher up. Counting only energies below 5 eV, it stays there longest from 0.49 eV, and that stretch ends at 3.34 eV. It stays under 1 from the plasmon up to 3.34 eV, which is a clear window of 0.76 eV.", "At 633 nm, by axis, ε is −2.1 + 0.69i along b, 2.9 + 0.02i at 3° from a and 3.8 + 0.83i nearly perpendicular to the ab plane. Depending on the polarisation, the reflectance runs from 7 to 74%, a contrast of 67 points.", "Between 0.5 and 5 eV, a small sphere of it in water absorbs with its most prominent peak at 1.76 eV, where its cross-section for each volume is 98 μm² per μm³ and ε is −3.5 + 0.64i for the polarisation that absorbs most. The sphere's plasmon needs ε₁ near −3.5 and a small ε₂.", "From 0.3 eV, the lowest energy that is looked at, to 2.34 eV the crystal is hyperbolic: ε₁ is negative for one polarisation and positive for another, and in both larger in size than ε₂. The loss matters least at 1.20 eV, where ε is −11 + 0.70i along b and 2.8 + 0.00i at 3° from a. Its upper end is set by the negative ε₁, and just beyond it ε is −0.73 + 0.74i along b.", "Its free electrons move almost only along one direction. Such a metal often opens a gap by a Peierls distortion, which needs a larger cell or less symmetry than the relaxation allows.", "The remaining notes are on the crystal's structure and ground state.", "The ground state's bands, in r²SCAN+rVV10, touch or overlap only slightly, and that functional can close a real gap."]}, "run_times": {"this_property": ["r²SCAN+rVV10 single point with independent-particle optics (12 atoms, 100 k-points, 170 bands, k·p interpolation between the k-points): 56 s on 16 vCPUs (Intel Xeon)."]}}